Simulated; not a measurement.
{"formula": "CuMgSnS4", "space_group": "Imma", "property": "plasma frequency and Fermi velocity", "method": {"name": "r²SCAN", "program": "The DFT code and BoltzTraP2 26.3.1", "known_error": "In our tests on 28 metals, its plasma frequencies missed the measured ones by 13% in the median and were mostly too high, most of all in the magnets Fe and FeSn, at 1.7 and 2.6 times the measured."}, "notes": ["BoltzTraP2 interpolated the bands from 320 irreducible k-points. The sums over the Fermi surface are at 300 K, without spin–orbit coupling. The plasma frequency is Drude's, unscreened. All electrons are taken to have one mean free path λ, which isn't calculated. Correlations that make electrons heavier are left out.", "These are the figures of the magnetic order that is given, and can change much with that order."], "caution": "The crystal's structure or ground state is in some doubt; see the notes after the results.", "values": {"plasma_frequency_eV": 2.13, "rms_fermi_velocity_1e5_m_per_s": 2.41, "resistivity_times_mean_free_path_1e-16_ohm_m2": 27.2, "lowest_plasma_frequency_eV": 2.02, "highest_plasma_frequency_eV": 2.21, "resistivity_times_mean_free_path_along_best_axis_1e-16_ohm_m2": 25.7, "resistivity_times_mean_free_path_along_worst_axis_1e-16_ohm_m2": 29.9}, "structure": {"cell": {"a": 7.249, "b": 7.438, "c": 10.311}, "sites": [["Cu", "4e", 0, 0.25, 0.639], ["Mg", "4c", 0.25, 0.25, 0.25], ["Sn", "4a", 0, 0, 0], ["S", "8h", 0, 0.0085, 0.2449], ["S", "8i", 0.2499, 0.25, 0.499]], "relaxed_in": "r²SCAN", "starting_structure": "a calculated one from the Alexandria database"}, "ground_state": {"method": "r²SCAN", "program": "dft", "energy_above_hull_meV_per_atom": 95, "magnetic_order": "antiferromagnetic", "kind_of_order_is_decided_in_this_method": false}, "notes_on_the_results": {"notes": ["The plasma frequency is 2.21 eV along c, 2.15 along b and 2.02 along a, with a root mean square of 2.13. On their own k-mesh, these sums have 0.59 states per eV and atom at the Fermi level.", "The resistivity times λ is 25.7 × 10⁻¹⁶ Ω m² along c, 26.4 along b and 29.9 along a, with a harmonic mean of 27.2.", "The remaining notes are on the crystal's structure and ground state.", "The magnetic order is undecided, since the lowest states are too close to rank with confidence. Only some starts reach its moments, and DFT often gives such a metal moments that the real one lacks, so this one's may not be real."]}, "run_times": {"this_property": ["r²SCAN single point with band energies, 5 runs (14 atoms, 7×7×7 k-mesh, spin-polarised): from 45 s (bands at 58 k-points) to 96 s (bands at 320 k-points) on 16 vCPUs (AMD EPYC), summing to 6.2 min.", "BoltzTraP2, band interpolation and Boltzmann transport, 3 runs (14 atoms, 16 bands): from 4 s (58 irreducible k-points) to 5 s (320 irreducible k-points) on 4 vCPUs (AMD EPYC), summing to 14 s.", "Together these used 1.7 vCPU-hours."]}}